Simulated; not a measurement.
{"formula": "Rb3Mn2Br7", "space_group": "I4/mmm", "property": "magnetic ground state among collinear orders", "method": {"name": "r²SCAN+U+rVV10 (U = 1.7 eV on Mn)", "program": "dft", "known_error": "On oxides and halides with a U in our tests, it told rightly whether a magnet has a net moment or is an antiferromagnet in 158 of 184, missed measured ordered moments by 0.3 μB on average, and gave an order to 10 of 11 that really have none. Its competing phases and elements may have used one too. Put on one zero, their energies agreed within 0.13 meV per atom in nine of ten, but about one magnetic run in fifty ended in another state."}, "notes": ["The moments are spins alone, and a site's is that within a sphere whose radius is about 0.4 of its atom's shortest bond.", "In our tests on five chlorides and bromides, the gap in r²SCAN with a U was up to 1.5 eV too narrow."], "caution": "Some of these results are doubtful; see the notes after them.", "values": {"magnetic_order": "antiferromagnetic", "kind_of_order_is_decided_in_this_method": true, "net_moment_μB_per_formula_unit": 0.0, "site_moments_μB": {"Mn": [4.5, -4.5]}, "list_of_orders": [{"order": "the ground state's order (spins opposed in all of the Mn–Mn pairs at 5.32 Å, all at 5.46 Å and half at 9.04 Å)", "energy_meV_per_magnetic_atom": -31}, {"order": "spins opposed in all of the Mn–Mn pairs at 5.32 Å, none at 5.46 Å and half at 9.04 Å", "energy_meV_per_magnetic_atom": -29}, {"order": "spins opposed in half of the Mn–Mn pairs at 5.32 Å, all at 5.46 Å and half at 9.04 Å", "energy_meV_per_magnetic_atom": -21}, {"order": "spins opposed in half of the Mn–Mn pairs at 5.32 Å, none at 5.46 Å and half at 9.04 Å", "energy_meV_per_magnetic_atom": -16.5}, {"order": "parallel spins", "energy_meV_per_magnetic_atom": 0}]}, "structure": {"cell": {"a": 5.323, "c": 27.362}, "sites": [["Rb", "2a", 0, 0, 0], ["Rb", "4e", 0, 0, 0.1803], ["Mn", "4e", 0, 0, 0.4001], ["Br", "2b", 0, 0, 0.5], ["Br", "4e", 0, 0, 0.3039], ["Br", "8g", 0, 0.5, 0.0949]], "relaxed_in": "r²SCAN+U+rVV10 (U = 1.7 eV on Mn)", "starting_structure": "a calculated one from the Materials Project"}, "ground_state": {"method": "r²SCAN+U+rVV10", "program": "dft", "energy_above_hull_meV_per_atom": 11}, "notes_on_the_results": {"notes": ["By their coarse meshes of k-points, the list's energies can be several meV off.", "Spins are opposed in all of the Mn–Mn pairs at 5.32 Å and in all at 5.46 Å. The pairs that Br bridges at over 140° are Mn–Br–Mn at 5.32 Å (174°) and 5.46 Å (180°), all opposed.", "This is the lowest state found from eight collinear starts. The list's distances and energies, per Mn, are from rougher runs with fewer k-points, on the structure relaxed from parallel spins. With the full k-points, and relaxed only where that promised a gain, this state lies 31 meV per Mn below parallel spins. Relaxing this order promised next to no gain, so its structure is the one to which the parallel start relaxed. The list leaves out further states, from −7.9 up."]}}